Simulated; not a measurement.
{"formula": "Pt5ZnP", "space_group": "P4/mmm", "property": "electric field gradients and quadrupole couplings", "method": {"name": "r²SCAN", "program": "dft", "known_error": "In our tests on 74 crystals, 83 quadrupole couplings of various elements lay typically 10% from the measured ones, and within 25% four times in five, though small ones can be far off."}, "notes": ["The gradients are for atoms at rest. Vzz is the tensor's principal value of largest size. A coupling is the size of eQVzz/h, for the isotope's tabulated quadrupole moment Q (Stone, IAEA, INDC(NDS)-0833, 2021). A site's number counts its element's sites in the structure's order.", "Spin–orbit coupling is left out, which can move the gradients at and beside Pt. In our tests it moved some heavy elements' by next to nothing, and Bi's in Bi₂Se₃ by over half."], "caution": "Some of these results are doubtful; see the notes after them.", "values": {"sites": {"Pt1": {"Vzz_1e21_V_per_m2": null}, "Pt2": {"Vzz_1e21_V_per_m2": null}, "Zn": {"Vzz_1e21_V_per_m2": 0.34, "asymmetry": 0.0, "Vzz_axis": "along c", "isotope": "67Zn", "quadrupole_coupling_size_MHz": 1.0, "highest_NQR_line_MHz": 0.3}, "P": {"Vzz_1e21_V_per_m2": 1.41, "asymmetry": 0.0}}}, "structure": {"cell": {"a": 3.888, "c": 6.944}, "sites": [["Pt", "1a", 0, 0, 0], ["Pt", "4i", 0, 0.5, 0.2908], ["Zn", "1c", 0.5, 0.5, 0], ["P", "1b", 0, 0, 0.5]], "relaxed_in": "r²SCAN", "starting_structure": "a calculated one from the Materials Project"}, "ground_state": {"method": "r²SCAN", "program": "dft", "energy_above_hull_meV_per_atom": 0, "magnetic_order": "none"}, "notes_on_the_results": {"notes": ["In 10²¹ V/m², Vzz comes out as −8.33 (asymmetry 0.00) at Pt1 and −3.07 (asymmetry 0.73) at Pt2. That isn't given as a value, since it's what is left of large parts that cancel, on which our codes have disagreed.", "At P, a coarser mesh of k-points may change the gradient by up to a quarter, or by 0.04 × 10²¹ V/m² where it is small."]}, "run_times": {"this_property": ["r²SCAN single point with electric field gradients (7 atoms, 3,600 k-points): 26 s on 16 vCPUs (Intel Xeon).", "r²SCAN single point with electric field gradients (7 atoms, 1,728 k-points): 12 s on 4 vCPUs (AMD EPYC).", "Together these used 7.7 vCPU-minutes."]}}